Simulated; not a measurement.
{"reaction": "ZrCl3 → ZrCl2 + Cl", "what": "Loss of Cl from zirconium trichloride as a radical, in the gas", "about": "Each species is calculated as one uncharged molecule in vacuum, in its lowest form found, whatever its form in a real solid, liquid or vapour. Molecules are chosen to fill series, and some have never been made.", "series": ["Loss of Cl from MCl3 as a radical, in the gas", "Loss of X from ZrX3 as a radical, in the gas", "Loss of Cl from ZrClₙ as a radical, in the gas"], "method": {"program": "The DFT code, in Gaussian basis sets, with all electrons and scalar relativity (X2C).", "structures": "Shapes, conformers and spins were searched with the learned potential OrbMol-v2. The lowest few of each spin were then relaxed in PBE0-D3(BJ), which also gave the harmonic vibrations. That used x2c-TZVPPall on C and H, and the energies' basis on other atoms.", "energies": "Single points on those structures, each with a search for lower electronic states, in x2c-TZVPPall (quadruple zeta from K on) with added diffuse functions, and with no counterpoise correction. Open shells are unrestricted, and so is a singlet where that lowers it. Each species has the spin that is lowest in ωB97M-V, which is the main method. ωB97M(2) is a double hybrid. Its second-order term can fail badly for a partly filled d shell, above all in the first row.", "CCSD(T)": "On restricted Hartree–Fock orbitals, in x2c-TZVPPall, plus MP2's change on going to x2c-QZVPPall with added diffuse functions. Hf to Hg instead have cc-pwCVTZ-PP and cc-pwCVQZ-PP, with core potentials. The valence is correlated, with any shells just under it, and the rest is frozen. It isn't extrapolated to a complete basis.", "thermal_terms": "An ideal gas at 1 bar, of rigid rotors with PBE0-D3(BJ)'s unscaled harmonic vibrations. The entropy of modes under about 100 cm⁻¹ is damped by Grimme's formula. Only one conformer counts, so entropies and free energies of floppy molecules are rough. All the methods share these terms, and the spin–orbit shift.", "charges_and_bond_orders": "Intrinsic charges and spin populations come from the DFT code's own form of intrinsic atomic orbitals, and bond orders are Wiberg–Mayer indices in similar orbitals.", "spin_orbit_coupling": "Its shift is that of self-consistent two-component PBE0, in a triple-zeta basis with spin–orbit core potentials on heavy atoms. A light degenerate radical has its first-order lowering instead, and a free F, Cl or Br atom has its hydride's shift plus that lowering (an atom's from the DFT code's built-in PBE atom)."}, "check_against_measurements": "This reaction counts as unchecked, as the check had too few cases like it. On 30 measured transition metals' bond enthalpies (nearly all to F, Cl or methyl, and none of them to Zr or Hf), ωB97M-V is off by a mean of 18 kJ/mol (4.8%), and passes the marks that were set beforehand.", "check_of_the_search": "Of 139 random reactions that were searched again, with 2.5 times the effort and other random starts, 0 of 263 species and 2 of 32 saddles came out over 4 kJ/mol lower. The largest fall in a barrier was 41 kJ/mol (13%). The reaction enthalpies moved by a mean of 0.1 kJ/mol (0.04%). That leaves out 1 whose repeat hadn't ended.", "doubts": ["Some of these results are doubtful; see the notes after them."], "products_less_reactants": {"enthalpy_at_298_K_kJ_per_mol": {"ωB97M-V": 513.1, "PBE0-D3(BJ)": 507.2, "r²SCAN-D4": 513.8, "ωB97M(2)": 511.5, "CCSD(T)": 510.2}, "agreement": "The 5 values agree on its sign. They span 7 kJ/mol, or 1% of ωB97M-V's.", "its_parts_kJ_per_mol": {"ωB97M-V electronic energy": 519.1, "spin–orbit shift": -3.9, "PBE0-D3(BJ) zero-point energy": -3.7, "heating to 298 K": 1.6}, "PBE0-D3(BJ)_entropy_at_298_K_J_per_mol_K": 133, "ωB97M-V_Gibbs_energy_at_1_bar_kJ_per_mol": {"298 K": 473, "500 K": 445, "700 K": 417}, "D3(BJ)_dispersion's_part_of_PBE0's_value_kJ_per_mol": 5.4}, "the_broken_bond_in_PBE0-D3(BJ)": {"ligand": "Cl", "distances_Å": {"Zr–Cl": 2.327}, "bond_order": 1.03, "relaxed_force_constant_N_per_m": 235, "ligand's_intrinsic_charge_e": -0.36, "ligand's_Bader_charge_e": -0.64, "electronic_energy_to_part_the_unrelaxed_fragments_kJ_per_mol": 518, "their_relaxation_afterwards_kJ_per_mol": {"the rest": -6, "the ligand": 0}}, "ceilings_on_the_rate": {"method": "A rough ceiling, as no path was searched: the equilibrium constant, times the rate at which the two products would rejoin if every collision of hard spheres 5 Å across did so, and at most kT/h. A barrier to rejoining, a change of spin or the need to line up makes the real rate lower, perhaps by powers of ten. It's the forward rate alone, in the high-pressure limit, so a small molecule at a reactor's pressure can be far slower, and a surface far faster. The rates aren't checked against measurements, and an error of 10 kJ/mol changes one 8-fold at 300 °C. The methods share their entropies, whose error can be tenfold too, and isn't in the spread.", "200 °C": {"log10_of_the_rate_per_s": {"ωB97M-V": -39.7, "PBE0-D3(BJ)": -39.1, "r²SCAN-D4": -39.8, "ωB97M(2)": -39.5, "CCSD(T)": -39.4}, "spread_across_methods_in_powers_of_ten": 0.7, "in_ωB97M-V": {"set_by": "the products' parting", "ΔH_kJ_per_mol": 513, "log10_of_the_prefactor_of_exp(−ΔH/RT)_per_s": 16.9}}, "300 °C": {"log10_of_the_rate_per_s": {"ωB97M-V": -29.8, "PBE0-D3(BJ)": -29.3, "r²SCAN-D4": -29.9, "ωB97M(2)": -29.7, "CCSD(T)": -29.6}, "spread_across_methods_in_powers_of_ten": 0.6, "in_ωB97M-V": {"set_by": "the products' parting", "ΔH_kJ_per_mol": 513, "log10_of_the_prefactor_of_exp(−ΔH/RT)_per_s": 16.9}}, "400 °C": {"log10_of_the_rate_per_s": {"ωB97M-V": -22.9, "PBE0-D3(BJ)": -22.4, "r²SCAN-D4": -22.9, "ωB97M(2)": -22.7, "CCSD(T)": -22.6}, "spread_across_methods_in_powers_of_ten": 0.5, "in_ωB97M-V": {"set_by": "the products' parting", "ΔH_kJ_per_mol": 513, "log10_of_the_prefactor_of_exp(−ΔH/RT)_per_s": 16.9}}}, "species": [{"species": "ZrCl3", "name": "zirconium trichloride", "formula": "Cl3Zr", "spin": "doublet", "⟨S²⟩_in_ωB97M-V": 0.751, "starts_relaxed": {"by the learned potential": 16, "by DFT, until clearly higher": 5}, "in_PBE0-D3(BJ)": {"bonds_to_the_centre": [{"ligand": "Cl", "count": 3, "distances_Å": {"Zr–Cl": 2.327}, "bond_order": 1.03, "relaxed_force_constant_N_per_m": 235, "ligand's_intrinsic_charge_e": -0.36}], "angles_degrees": {"Cl–Zr–Cl": [120]}, "centre's_charge_e": {"intrinsic": 1.07, "Bader": 1.92}, "centre's_intrinsic_spin_population": 1.05, "dipole_moment_D": 0.0, "highest_filled_level_eV": -6.25, "orbital_gap_eV": 3.61, "zero_point_energy_kJ_per_mol": 8.6, "entropy_at_298_K_J_per_mol_K": 342, "strongest_harmonic_infrared_bands_[cm⁻¹,km/mol]": [[423, 245]], "atoms_Å": "Zr 0.000 0.000 0.000; Cl 0.529 -2.262 0.126; Cl -2.108 0.664 -0.728; Cl 1.581 1.598 0.600"}}, {"species": "ZrCl2", "name": "zirconium dichloride", "formula": "Cl2Zr", "spin": "triplet", "⟨S²⟩_in_ωB97M-V": 2.002, "spins_tried": ["singlet", "triplet"], "electronic_energies_of_other_low_spins_over_this_one_kJ_per_mol": {"broken-symmetry singlet (a mixture of spins, with ⟨S²⟩ = 0.86 in ωB97M-V)": {"ωB97M-V": 8.9, "PBE0-D3(BJ)": 16.4, "r²SCAN-D4": 16.2, "ωB97M(2)": 14.6}}, "starts_relaxed": {"by the learned potential": 18, "by DFT, until clearly higher": 6}, "in_PBE0-D3(BJ)": {"bonds_to_the_centre": [{"ligand": "Cl", "count": 2, "distances_Å": {"Zr–Cl": 2.345}, "bond_order": 0.99, "relaxed_force_constant_N_per_m": 213, "ligand's_intrinsic_charge_e": -0.41}], "angles_degrees": {"Cl–Zr–Cl": [142]}, "centre's_charge_e": {"intrinsic": 0.81, "Bader": 1.37}, "centre's_intrinsic_spin_population": 2.04, "dipole_moment_D": 1.77, "highest_filled_level_eV": -5.7, "orbital_gap_eV": 2.91, "zero_point_energy_kJ_per_mol": 4.9, "entropy_at_298_K_J_per_mol_K": 310, "strongest_harmonic_infrared_bands_[cm⁻¹,km/mol]": [[358, 13], [402, 134]], "atoms_Å": "Zr 0.000 0.000 0.000; Cl 2.039 1.144 -0.194; Cl -2.231 0.063 -0.720"}}, {"species": "Cl", "name": "chlorine atom", "formula": "Cl", "smiles": "[Cl]", "spin": "doublet", "⟨S²⟩_in_ωB97M-V": 0.752}], "notes_on_the_results": {"doubts": ["In ωB97M-V the broken-symmetry singlet (a mixture of spins, with ⟨S²⟩ = 0.86 in ωB97M-V) of ZrCl2 is only 9 kJ/mol higher, which is too little to be sure of its spin."]}, "run_times": ["search over shapes, conformers and spins, with the learned potential OrbMol-v2, 2 runs (3 to 4 atoms): 11 to 12 s each on 4 vCPUs (AMD EPYC).", "PBE0-D3(BJ) relaxations and vibrations, in the DFT code, 3 runs (1 to 4 atoms): 5 to 669 s each on 4 vCPUs (AMD EPYC, Intel Xeon).", "single points in four functionals, with PBE0's charges and bond orders, in the DFT code, 4 runs (1 to 4 atoms): 7 to 197 s each on 4 vCPUs (AMD EPYC, Intel Xeon).", "PBE0 single points without and with spin–orbit coupling, in the DFT code, 3 runs (2 to 4 atoms): 3 to 56 s each on 4 vCPUs (AMD EPYC).", "CCSD(T) in a triple-zeta basis, and MP2 in a quadruple-zeta one, in the DFT code, 2 runs (3 to 4 atoms): 74 to 82 s each on 8 vCPUs (AMD EPYC).", "CCSD(T) in a triple-zeta basis, and MP2 in a quadruple-zeta one, in the DFT code (1 atoms): 4 s on 4 vCPUs (AMD EPYC).", "PBE0-D3(BJ) single points of the two unrelaxed fragments, in the DFT code (3 atoms): 16 s on 4 vCPUs (AMD EPYC)."]}